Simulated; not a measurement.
{"formula": "HfSeS", "space_group": "P3m1", "property": "Bader charges", "method": {"name": "r²SCAN+rVV10, with Bader's analysis of the density", "program": "our DFT code", "known_error": "In our tests on over 100 crystals, our DFT code's and VASP's mean charges of an element differed by 0.01 e in the median, and by about 0.3 e at most, in perchlorates, where our DFT code's match a calculation with all the electrons."}, "notes": ["A Bader charge is not an oxidation state: in a salt it's usually smaller, and in an alloy it also counts how the atoms share the space.", "Our own script averages the atoms' charges, and gives any maximum of the density on a bond between two like atoms of a non-metal or metalloid to those atoms.", "The values leave out spin–orbit coupling.", "The remaining notes are on the crystal's structure and ground state.", "With spin–orbit coupling a gap in r²SCAN+rVV10 is usually too narrow, so it needn't be nearer the real one than the gap without."], "caution": "The crystal's structure or ground state is in some doubt; see the notes after the results.", "structure": {"cell": {"a": 3.69, "c": 6.051}, "sites": [["Hf", "1a", 0, 0, 0], ["Se", "1b", "1/3", "2/3", 0.2655], ["S", "1c", "2/3", "1/3", 0.7708]], "relaxed_in": "r²SCAN+rVV10", "starting_structure": "a calculated one from the Materials Project"}, "values": {"mean_charges_e": {"Hf": 2.16, "Se": -1.02, "S": -1.14}, "mean_basin_volumes_Å3": {"Hf": 12.5, "Se": 30.7, "S": 28.1}}, "ground_state": {"method": "r²SCAN+rVV10", "program": "our DFT code", "energy_above_hull_meV_per_atom": 2, "magnetic_order": "none"}, "notes_on_the_results": {"notes": ["The remaining notes are on the crystal's structure and ground state.", "At its size, the gap in r²SCAN+rVV10 is typically 20 to 40% too narrow, by our tests, and can be under half the real one."]}, "run_times": {"this_property": ["Our DFT code, r²SCAN+rVV10 single point with Bader charges (3 atoms, 600 k-points): 12 s on 4 vCPUs (AMD EPYC)."]}}